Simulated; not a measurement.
{"formula": "CoRu3", "space_group": "P6_3/mmc", "property": "magnetic moments under pressure", "method": {"name": "r²SCAN, from cells of slightly less and more volume with the shape and atoms relaxed, at 0 K", "program": "dft", "known_error": "In our tests of r²SCAN on three strongly magnetic metals, the net moment's fall with pressure was within 12% of the measured one in two of them, but three times too small in YFe₂, and in 29 crystals whose d ln m/d ln V was 1 or more, another meta-GGA found no magnetic order in half, and typically differed by a factor of two in the rest."}, "notes": ["The remaining notes are on the crystal's structure and ground state.", "r²SCAN puts the magnetic metals Cr, Fe and Co too low in energy beside many of their compounds, so one that has been made can seem unstable, most of all where that element is among its competing phases.", "r²SCAN can give a metal moments that are too large, or that the real one lacks, and can choose the wrong order."], "structure": {"cell": {"a": 5.31, "c": 4.185}, "sites": [["Co", "2c", "1/3", "2/3", 0.25], ["Ru", "6h", 0.8295, 0.659, 0.25]], "relaxed_in": "r²SCAN", "starting_structure": "a calculated one from the Open Quantum Materials Database"}, "values": {"log_moment_slope_with_log_volume": 5.22, "hydrostatic_bulk_modulus_GPa": 285}, "ground_state": {"method": "r²SCAN", "program": "dft", "energy_above_hull_meV_per_atom": 128, "magnetic_order": "antiferromagnetic"}, "notes_on_the_results": {"notes": ["With 2% less and more volume (steps of 0.02 in ln V), and the shape and atoms relaxed, in the same magnetic order, the pressure changes by +5.96 and −5.44 GPa, which is a bulk modulus of 285 GPa. Each 1% of volume changes a by 0.35% and c by 0.29%.", "The integral of the spin density's size, which is 0.43 μB per atom, changes by −11.27% when squeezed and by +9.62% when stretched, so d ln m/d ln V is 5.22."]}, "run_times": {"this_property": ["r²SCAN relaxation in a fixed cell, 8 runs (16 atoms, 432 k-points, spin-polarised): from 29 s to 46 s (both of those: 2 steps) on 16 vCPUs (AMD EPYC), summing to 5.3 min."]}}